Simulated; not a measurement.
{"formula": "Ba3HfV2O9", "space_group": "C2", "property": "magnetic ground state among collinear orders", "method": {"name": "r²SCAN+U (U = 1 eV on V)", "program": "dft", "known_error": "On oxides and halides with a U in our tests, it told rightly whether a magnet has a net moment or is an antiferromagnet in 158 of 184, missed measured ordered moments by 0.3 μB on average, and gave an order to 10 of 11 that really have none. Its competing phases and elements may have used any of our builds. Put on one zero, their energies agreed within 0.13 meV per atom in nine of ten, but about one magnetic run in fifty ended in another state."}, "notes": ["The moments are spins alone, and a site's is that within a sphere whose radius is about 0.4 of its atom's shortest bond.", "A label such as O5 counts that element's sites, in the structure's order.", "The values with spin–orbit coupling rest on a further run, with no atom moved and the spins started along c. All the others leave it out.", "A U can give moments to a compound with one d electron that really has none, as it does the metal SrVO₃, and VO₂, whose ions really pair.", "With a U, an order of the d orbitals can distort a crystal far more than it really does."], "caution": "Some of these results are doubtful; see the notes after them.", "structure": {"cell": {"a": 9.93, "b": 5.694, "c": 7.002, "beta": 90.55}, "sites": [["Ba", "2a", 0, 0, 0], ["Ba", "4c", 0.1668, 0.4994, 0.328], ["Hf", "2b", 0, 0.998, 0.5], ["V", "4c", 0.1633, 0.49, 0.8342], ["O", "2a", 0, 0.5068, 0], ["O", "4c", 0.0836, 0.2579, 0.6727], ["O", "4c", 0.0883, 0.7419, 0.6778], ["O", "4c", 0.171, 0.9999, 0.3314], ["O", "4c", 0.2457, 0.2853, 0.9914]], "relaxed_in": "r²SCAN+U (U = 1 eV on V)", "starting_structure": "a calculated one from the Alexandria database"}, "values": {"magnetic_order": "antiferromagnetic", "kind_of_order_is_decided_in_this_method": true, "net_moment_μB_per_formula_unit": 0.0, "site_moments_μB": {"V": [0.75, -0.75], "O5": [0.05, -0.05]}, "with_spin_orbit": {"sizes_of_spin_moments_μB": {"V": 0.75}}, "without_it_on_the_same_k_points": {"sizes_of_spin_moments_μB": {"V": 0.75}}, "list_of_orders_from_another_structure_or_filling": [{"order": "parallel spins", "energy_meV_per_magnetic_atom": 0}, {"order": "spins opposed in 1/3 of the V–V pairs at 4.02 Å, 2/3 at 5.70 Å, half at 5.72 Å and none at 5.77 Å", "energy_meV_per_magnetic_atom": 0.8}, {"order": "spins opposed in 1/3 of the V–V pairs at 4.02 Å, 2/3 at 5.70 Å, half at 5.72 Å and all at 5.77 Å", "energy_meV_per_magnetic_atom": 1.4}, {"order": "spins opposed in none of the V–V pairs at 4.02 Å, none at 5.70 Å, all at 5.72 Å and all at 5.77 Å", "energy_meV_per_magnetic_atom": 1.4}, {"order": "the ground state's order (spins opposed in 2/3 of the V–V pairs at 4.02 Å, 2/3 at 5.70 Å, half at 5.72 Å and none at 5.77 Å)", "energy_meV_per_magnetic_atom": 5.3}, {"order": "spins opposed in all of the V–V pairs at 4.02 Å, none at 5.70 Å, none at 5.72 Å and none at 5.77 Å", "energy_meV_per_magnetic_atom": 15.1}]}, "ground_state": {"method": "r²SCAN+U", "program": "dft", "energy_above_hull_meV_per_atom": 50}, "notes_on_the_results": {"notes": ["By their coarse meshes of k-points, the list's energies can be several meV off.", "The runs in the list of orders had another structure, spin state or filling of the orbitals than the ground state, so their energies don't measure the coupling of its spins.", "The crystal's relaxation began in space group P-3m1 with 15 atoms in the primitive cell, and didn't keep that symmetry.", "The lowest calculated mixture of competing phases rests on the fitted energy of V, with which that metal's compounds are usually off by 0.1 eV for each of its atoms, and seldom by over 0.3. Alloys and other metal-rich compounds of V are left out in r²SCAN+U, and one of them might lower the mixture.", "Spins are parallel out to 4.01 Å, and opposed in all of the V–V pairs at 4.05 Å and in all at 5.67 Å. The pairs that O bridges at over 140° are V–O–V at 4.01 Å (175°), all parallel; and V–O–V at 4.05 Å (172°), all opposed.", "This is the lowest state found from 14 collinear starts. The list's distances and energies, per V, are from rougher runs with fewer k-points, on the structure to which parallel spins first relaxed. With the two compared states relaxed and with the full k-points, this state lies 2.2 meV per V below parallel spins. The list leaves out further states, from +3.0 up.", "Parallel spins gain 41 meV per V by a distortion that changes the crystal's symmetry, to which an opposed order led, and the comparison allows for that.", "The electrons with a U may settle in several states, and this is the lowest that a search found in this cell. The orbitals with a U have less symmetry than the starting structure, and the atoms were free to follow. A run that starts from free atoms' orbitals, with high parallel spins, ends instead in a metal. That lies 9 meV per atom above the lowest state that a search of the orbitals finds, with both on a starting guess that a learned potential had relaxed and DFT hadn't."]}}